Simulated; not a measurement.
{"formula": "Tl2MnGeTe4", "space_group": "I-42m", "property": "refractive index and optical absorption", "method": {"name": "r²SCAN+rVV10 by independent particles, moved to HSE06's gap, without excitons, local fields, phonons or spin–orbit coupling", "program": "dft", "known_error": "We have no test on magnets, and in our tests on 54 other crystals with direct gaps over 1.2 eV, it missed the refractive index measured below the gap by 3% on average."}, "notes": ["Spin–orbit coupling, which is left out, narrows the band gap by an estimated 0.11 eV, and may move the onsets by as much.", "HSE06 can hold up moments and open a false gap in a compound that is really a metal, as many with one d electron or a mixed valence are.", "The onsets share the error of HSE06's gap. In our tests on 44 magnetic insulators of 3d metals, HSE06 missed the measured gap, mostly an edge of absorption, by 0.7 eV on average, and was usually too wide.", "The remaining notes are on the crystal's structure and ground state.", "Without a U, the gap in r²SCAN+rVV10 of a compound with moments on an open d shell can be several times too narrow.", "With spin–orbit coupling a gap in r²SCAN+rVV10 is usually too narrow, so it needn't be nearer the real one than the gap without.", "r²SCAN+rVV10 can choose the wrong magnetic order, or give one to a crystal that really has none."], "caution": "Some of these results are doubtful; see the notes after them.", "structure": {"cell": {"a": 8.46, "c": 6.931}, "sites": [["Tl", "4c", 0, 0.5, 0], ["Mn", "2a", 0, 0, 0], ["Ge", "2b", 0, 0, 0.5], ["Te", "8i", 0.1711, 0.1711, 0.265]], "relaxed_in": "r²SCAN+rVV10", "starting_structure": "a measured one from the Crystallography Open Database"}, "values": {"refractive_index_at_long_wavelengths": 3.46, "electronic_permittivity": 12.0, "refractive_index_at_589_nm": 4.14, "refractive_index_at_589_nm_by_polarisation": {"across c": 4.1, "along c": 4.23}, "birefringence_at_long_wavelengths": 0.18, "birefringence_at_589_nm": 0.19, "abbe_number": null, "onset_of_direct_absorption_at_1_per_μm_eV": 1.19, "onset_above_band_gap_eV": 0.43, "onset_of_direct_absorption_at_10_per_μm_eV": 1.63, "direct_absorption_at_589_nm_per_μm": 20, "efficiency_of_an_ideal_solar_cell_0.5_μm_thick_by_direct_absorption_percent": 18.0}, "ground_state": {"method": "r²SCAN+rVV10", "program": "dft", "energy_above_hull_meV_per_atom": 0, "magnetic_order": "antiferromagnetic"}, "notes_on_the_results": {"notes": ["Every transition is moved up by 0.21 eV, which makes the least direct gap 0.78 eV, as in HSE06. The band gap in HSE06 is 0.76 eV, and without phonons nothing is absorbed between the two.", "The transition across r²SCAN+rVV10's least direct gap is forbidden or nearly so: its Kane energy 2|p|²/m is under 0.01 eV. The first transition at that point whose mean Kane energy is 1 eV or more lies 1.79 eV higher.", "Direct absorption that is under 1 per μm, but can still matter in a thick piece, begins at the least direct gap of 0.78 eV.", "Some polarisation reaches 1 per μm at 1.16 eV, and at 1.32 eV all of them do, a spread of 0.16 eV. By axis, it is first reached at 1.17 eV across c and 1.32 eV along c.", "Up to 8 eV, the mean ε₂, smoothed, has a peak of 17 at 4.0 eV.", "Light of 589 nm lies above the direct gap, so the index there is the real part of a complex one, which we haven't tested and which can change fast with the wavelength. The mean index doesn't rise from 656 nm to 486, where it is 4.01 and 3.87, so it has no Abbe number.", "Sunlight (AM1.5G) offers 57.0 mA/cm² above the band gap of 0.76 eV, of which a film 500 nm thick on a mirror, with no reflection at its front, absorbs 41.5. With only the radiative loss of a perfect absorber with that gap, a film's efficiency would be 18.0%.", "In a magnet one shift for all transitions is crude, and those within an ion's own shell, which colour many such crystals, are missing. Its magnetic order, with its orbitals, has less symmetry than the given structure, and so adds to any difference between polarisations. Domains, or warmth, would average that part out. If p, d or f levels of Tl and Te form a band edge, spin–orbit coupling mixes them, which can brighten a weak or forbidden transition, though not one that parity forbids, and can shrink the spread between polarisations.", "The order of its spins splits polarisations that the given structure makes alike, so the spread of the onsets is unsure, and the birefringence may owe something to that order.", "The remaining notes are on the crystal's structure and ground state.", "A non-collinear magnetic order, of which none was calculated, is likely to be lower.", "In its magnetic order, a distortion shifts atoms by up to 0.02 Å, which is averaged out in the structure that is given."]}, "run_times": {"this_property": ["HSE06 single point with band energies (16 atoms, 16 k-points, bands at 6 k-points, spin-polarised): 2.7 min on 16 vCPUs (AMD EPYC).", "PBEsol+U single point (16 atoms, 9 k-points, spin-polarised): 8 s on 4 vCPUs (AMD EPYC).", "HSE06 single point (16 atoms, 16 k-points, spin-polarised): 5.4 min on 16 vCPUs (AMD EPYC).", "r²SCAN+rVV10 single point with independent-particle optics, 2 runs (16 atoms, 108 k-points, spin-polarised): 85 s (1 k-point for the optics, 36 empty bands) and 34 min (97 empty bands) on 16 vCPUs (AMD EPYC).", "Together these used 12 vCPU-hours."]}}